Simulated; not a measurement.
{"series": "Capture at the (0/-1) level of Si_As in zinc-blende GaAs, alone and with a neighbouring defect", "what_changes": "the neighbour", "about": "These values are gathered from the members' own records, and the series may have further members that aren't given here. A pair of members is compared in the methods that have both. The methods disagree on it if two put it in opposite orders, each by more than any stated margin, and it's otherwise too close to tell if one is within that margin. Signs are counted likewise. A percentage is null where the mean size is within the margin. Agreement between methods doesn't show that they're right.", "quantities": [{"quantity": "the level above the valence band, in eV", "methods_and_checks": ["DFT, in supercells of 120 to 224 sites, with the screened hybrid HSE06, r²SCAN with 1/ε∞ of exact exchange (DD-r²SCAN), the middle-range hybrid HISS and plain r²SCAN. Each has its own band edges and its own curves, along the line between the two charges' minima. A small v is a vacancy. HSE06's levels passed their lab check, missing 55 measured ones, mostly in Si, Ge and GaN, by 0.13 eV on average (10% of the gap), while HISS's and r²SCAN's failed it. HSE06's differences within a host missed by 0.14 eV, nearly their own mean size, its only three in oxides were about 0.4 eV too shallow, and no gate oxide or silicon nitride was checked."], "members": [{"member": "Si_As–v_As", "note": "-1 is never the stable charge. Its own record has further notes.", "HSE06": 1.11, "DD-r²SCAN": 1.06, "HISS": 1.35}, {"member": "Si_As–v_Ga", "note": "-1 is never the stable charge. Its own record has further notes. In Si_As–v_Ga(0), Si has left its site. The search for starts, in HSE06 or r²SCAN, met a state well under its own lowest Si_As–v_Ga(0), at this charge or another, in which the host had rearranged further or another defect had formed. That state wasn't taken as a start.", "HSE06": 0.68, "DD-r²SCAN": 0.48, "r²SCAN": 0.26}, {"member": "Be_Ga–Si_As", "note": "Its own record has further notes.", "HSE06": 0.15, "HISS": 0.32}, {"member": "Mg_Ga–Si_As", "note": "Its own record has further notes.", "DD-r²SCAN": 0.15, "HISS": 0.21}, {"member": "Si_As–Si_As", "HSE06": 0.15, "DD-r²SCAN": 0.19, "HISS": 0.15}, {"member": "Si_As–Zn_Ga", "HSE06": 0.2, "DD-r²SCAN": 0.2}, {"member": "Ga_As–Si_As", "HSE06": 0.35, "DD-r²SCAN": 0.37}]}, {"quantity": "the mean of the two charges' relaxation energies, in eV", "methods_and_checks": ["DFT, in supercells of 120 to 224 sites, with the screened hybrid HSE06, r²SCAN with 1/ε∞ of exact exchange (DD-r²SCAN), the middle-range hybrid HISS and plain r²SCAN. Each has its own band edges and its own curves, along the line between the two charges' minima. A small v is a vacancy. These missed their lab check: 20 in HSE06, mostly in GaN, were too large by 0.17 eV on average (53% of their mean), as an offset and not a factor, though changes within a host were good to 28%."], "members": [{"member": "Si_As–v_As", "note": "-1 is never the stable charge. Its own record has further notes."}, {"member": "Si_As–v_Ga", "note": "-1 is never the stable charge. Its own record has further notes. In Si_As–v_Ga(0), Si has left its site. HSE06's, DD-r²SCAN's and r²SCAN's rest on an extended curve."}, {"member": "Be_Ga–Si_As", "note": "Its own record has further notes. HSE06's rests on an extended curve. In HISS the relaxation energy of Be_Ga–Si_As(0) is from a calculated point that the curves leave out, where the carrier has partly spread."}, {"member": "Mg_Ga–Si_As", "note": "Its own record has further notes."}, {"member": "Si_As–Si_As"}, {"member": "Si_As–Zn_Ga"}, {"member": "Ga_As–Si_As"}]}, {"quantity": "the classical barrier to capturing an electron, in eV, where the level is in the gap and the curves give one under 2.5", "methods_and_checks": ["DFT, in supercells of 120 to 224 sites, with the screened hybrid HSE06, r²SCAN with 1/ε∞ of exact exchange (DD-r²SCAN), the middle-range hybrid HISS and plain r²SCAN. Each has its own band edges and its own curves, along the line between the two charges' minima. A small v is a vacancy. These missed their lab check: half of 16 in HSE06 were 0.12 to 2.3 eV where the measured activation energy is under 0.09, so a high one doesn't show that the real capture is slow."], "members": [{"member": "Si_As–v_As", "note": "-1 is never the stable charge. Its own record has further notes.", "DD-r²SCAN": 0.02, "HISS": 0.01, "r²SCAN": 0.06}, {"member": "Si_As–v_Ga", "note": "-1 is never the stable charge. Its own record has further notes. In Si_As–v_Ga(0), Si has left its site.", "HSE06": 0.06, "r²SCAN": 0.0}, {"member": "Be_Ga–Si_As", "note": "Its own record has further notes. HSE06's rests on an extended curve."}, {"member": "Mg_Ga–Si_As", "note": "Its own record has further notes. HSE06's is 1.3 to 2.0, by where the extension begins. DD-r²SCAN's and r²SCAN's rest on an extended curve. In HSE06 the range of the electron's barrier includes an extension from a point at which two orbitals seem to mix, which tends to be too high."}, {"member": "Si_As–Si_As", "note": "HSE06's, HISS's and r²SCAN's rest on an extended curve."}, {"member": "Si_As–Zn_Ga", "note": "HSE06's and DD-r²SCAN's rest on an extended curve."}, {"member": "Ga_As–Si_As", "note": "HSE06's, DD-r²SCAN's, HISS's and r²SCAN's rest on an extended curve."}]}, {"quantity": "the classical barrier to capturing a hole, in eV, where the level is in the gap and the curves give one under 2.5", "methods_and_checks": ["DFT, in supercells of 120 to 224 sites, with the screened hybrid HSE06, r²SCAN with 1/ε∞ of exact exchange (DD-r²SCAN), the middle-range hybrid HISS and plain r²SCAN. Each has its own band edges and its own curves, along the line between the two charges' minima. A small v is a vacancy. These missed their lab check: half of 16 in HSE06 were 0.12 to 2.3 eV where the measured activation energy is under 0.09, so a high one doesn't show that the real capture is slow."], "members": [{"member": "Si_As–v_As", "note": "-1 is never the stable charge. Its own record has further notes. HSE06's is not found, as the level stops moving. HISS's rests on an extended curve."}, {"member": "Si_As–v_Ga", "note": "-1 is never the stable charge. Its own record has further notes. In Si_As–v_Ga(0), Si has left its site. HSE06's is 0.0 to 0.1, by where the extension begins."}, {"member": "Be_Ga–Si_As", "note": "Its own record has further notes. HSE06's and HISS's rest on an extended curve.", "HSE06": 0.01, "HISS": 0.0}, {"member": "Mg_Ga–Si_As", "note": "Its own record has further notes. HSE06's, DD-r²SCAN's, HISS's and r²SCAN's rest on an extended curve.", "HSE06": 0.02, "HISS": 0.0, "r²SCAN": 0.01}, {"member": "Si_As–Si_As", "note": "HSE06's, DD-r²SCAN's, HISS's and r²SCAN's rest on an extended curve.", "HSE06": 0.09, "HISS": 0.06, "r²SCAN": 0.06}, {"member": "Si_As–Zn_Ga", "note": "HSE06's, DD-r²SCAN's, HISS's and r²SCAN's rest on an extended curve."}, {"member": "Ga_As–Si_As", "note": "HSE06's, DD-r²SCAN's, HISS's and r²SCAN's rest on an extended curve."}]}]}